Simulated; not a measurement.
{"formula": "Rb2TlAsF6", "space_group": "R3", "property": "band gap", "method": {"name": "HSE06, without phonons or spin–orbit coupling, but for the values that name the coupling", "program": "dft", "known_error": "In our tests on ten halides of Tl or Pb, HSE06 without spin–orbit coupling missed the measured gap by 0.3 eV on average, either way."}, "notes": ["The change that spin–orbit coupling makes to the gap is from HSE06 made self-consistent with it.", "In our tests on five halides of Tl or Pb, HSE06's gap with the coupling was 0.4 to 1.0 eV narrower than the measured one.", "Coordinates of k are in the reciprocal axes of the conventional cell."], "structure": {"cell": {"a": 6.772, "c": 14.969}, "sites": [["Rb", "3a", 0, 0, 0], ["Rb", "3a", 0, 0, 0.4942], ["Tl", "3a", 0, 0, 0.2506], ["As", "3a", 0, 0, 0.7452], ["F", "9b", 0.023, 0.4149, 0.0194], ["F", "9b", 0.0438, 0.8116, 0.8193]], "relaxed_in": "r²SCAN", "starting_structure": "a calculated one from the Open Quantum Materials Database"}, "values": {"band_gap_eV": 5.26, "gap_type": "indirect", "valence_top_at": "Γ", "conduction_bottom_at": "zone-boundary point k = (0, 0.5, 1)", "least_direct_gap_eV": 5.6, "least_direct_gap_at": "Γ", "band_gap_with_spin_orbit_eV": 5.08, "least_direct_gap_with_spin_orbit_eV": 5.16}, "ground_state": {"method": "r²SCAN", "program": "dft", "energy_above_hull_meV_per_atom": 59, "band_gap_eV": 4.55, "band_gap_with_spin_orbit_eV": 4.36, "magnetic_order": "none"}, "run_times": {"this_property": ["HSE06 single point with band energies, 2 runs (10 atoms, 3×3×3 k-mesh): 13 s (bands at 2 k-points) and 17 s (bands at 3 k-points) on 16 vCPUs (Intel Xeon).", "HSE06+SOC single point with band energies (10 atoms, 3×3×3 k-mesh, bands at 3 k-points): 3.5 min on 16 vCPUs (Intel Xeon).", "Together these used 64 vCPU-minutes."]}}